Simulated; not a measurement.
{"formula": "KHTeOF4", "space_group": "P2_1", "property": "band gap under pressure", "method": {"name": "r²SCAN, from cells of slightly less and more volume with the shape and atoms relaxed, at 0 K", "program": "dft", "known_error": "In our tests of r²SCAN on nine mostly stiff crystals without moments, the gap's dE/d ln V was on average 1.0 eV from the measured one and its dE/dP 7 meV per GPa, though a soft crystal's error per GPa can be many times that."}, "notes": ["The slopes leave out spin–orbit coupling, which can change them.", "The remaining notes are on the crystal's structure and ground state.", "The gap of a halide in r²SCAN is typically 25 to 35% too narrow, by our tests."], "caution": "Some of these results are doubtful; see the notes after them.", "values": {"gap_slope_with_pressure_meV_per_GPa": 20.0, "gap_slope_with_log_volume_eV": -0.4, "least_direct_gap_slope_with_log_volume_eV": 0.04, "hydrostatic_bulk_modulus_GPa": 19.8}, "structure": {"cell": {"a": 4.965, "b": 6.824, "c": 7.575, "beta": 105.94}, "sites": [["K", "2a", 0.1686, 0, 0.2911], ["H", "2a", 0.25, 0.4582, 0.3713], ["Te", "2a", 0.4436, 0.9358, 0.8294], ["O", "2a", 0.4304, 0.393, 0.3844], ["F", "2a", 0.0866, 0.0158, 0.6321], ["F", "2a", 0.1722, 0.3418, 0.0387], ["F", "2a", 0.3389, 0.6509, 0.7809], ["F", "2a", 0.4009, 0.7038, 0.179]], "relaxed_in": "r²SCAN", "starting_structure": "a calculated one from the Materials Project"}, "ground_state": {"method": "r²SCAN", "program": "dft", "energy_above_hull_meV_per_atom": 0, "band_gap_eV": 5.83, "band_gap_with_spin_orbit_eV": 5.75, "magnetic_order": "none"}, "notes_on_the_results": {"notes": ["With 2% less and more volume (steps of 0.02 in ln V), and the shape and atoms relaxed, the pressure changes by +0.42 and −0.37 GPa, which is a bulk modulus of 19.8 GPa. Each 1% of volume changes a by 0.20%, b by 0.42% and c by 0.44%, and the angles too.", "The r²SCAN gap changes by +7 meV when squeezed and by −9 meV when stretched, so dE/d ln V is −0.40 eV and dE/dP is 20.0 meV per GPa.", "The least direct gap changes by −1 meV when squeezed and by +1 meV when stretched, so its dE/d ln V is 0.04 eV and its dE/dP is −1.8 meV per GPa.", "A slope of under 1 eV in the volume is within the method's error, so even its sign is unsure.", "The remaining notes are on the crystal's structure and ground state.", "The crystal's relaxation moved far from the starting structure."]}, "run_times": {"this_property": ["r²SCAN relaxation in a fixed cell, 9 runs (16 atoms, 144 k-points): from 14 s (2 steps) to 39 s (7 steps) on 16 vCPUs (AMD EPYC), summing to 4.4 min.", "r²SCAN single point with band energies, 3 runs (16 atoms, 40 k-points, bands at 64 k-points): 12 to 13 s each on 16 vCPUs (AMD EPYC), summing to 37 s.", "Together these used 81 vCPU-minutes."]}}